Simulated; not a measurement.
{"material": "amorphous Ge₂₆Se₅₇S₁₇", "nominal_atomic_percent": {"Ge": 26.0, "S": 17.0, "Se": 57.0}, "how_its_cells_were_made": "A learned potential (a NEP) cooled 6 melts of about 100 atoms (starting temperature 1200 K) at 0.7 K/ps, under 0.3 GPa, and another, PET-MAD, annealed them. VASP, in r²SCAN+rVV10 without spin, then relaxed each glass's atoms and volume at 0 K. The melts were cooled under a load, which was chosen to bring six trial glasses near their measured densities. So fast a quench leaves more disorder than a real glass has, and the composition may really crystallise or unmix.", "cell": "Number 2 of 6. One cell's values scatter about the glass's.", "atoms_in_the_cell": {"Ge": 26, "S": 17, "Se": 57}, "structure": {"method": "A learned potential's quench, last relaxed in r²SCAN+rVV10 by our DFT code.", "cubic_cell_side_angstrom": 14.457, "positions_angstrom": {"Ge": [[11.8, 11.68, 6.75], [14.14, 3.58, 10.86], [1.96, 4.15, 2.78], [3.2, 12.2, 13.19], [5.32, 10.08, 12.27], [7.15, 9.4, 9.22], [1.53, 6.83, 6.06], [9.91, 2.98, 2.91], [6.19, 1.87, 10.47], [14.12, 6.69, 12.44], [6.89, 7.44, 14.08], [14.28, 9.53, 6.87], [14.42, 0.8, 9.62], [3.44, 0.07, 10.62], [11.91, 12.81, 10.07], [0.38, 8.6, 0.28], [6.4, 10.64, 6.17], [2.38, 12.05, 2.05], [8.54, 6.62, 7.25], [2.53, 0.87, 3.06], [10.11, 8.93, 14.42], [9.6, 3.68, 5.74], [10.01, 0.02, 1.3], [10.26, 12.46, 4.13], [6.66, 3.63, 7.64], [10.48, 12.22, 13.08]], "S": [[1.12, 8.83, 5.2], [3.6, 2.73, 3.5], [6.98, 0.95, 12.35], [2.96, 14.35, 12.79], [7.94, 10.86, 7.75], [6.71, 5.57, 6.57], [12.51, 0.01, 8.71], [11.54, 13.4, 2.54], [3.96, 2.22, 10.57], [10.75, 3.52, 0.93], [1.38, 11.95, 0.06], [1.4, 3.22, 0.79], [6.1, 2.91, 0.63], [8.43, 6.4, 12.83], [14.07, 11.75, 6.81], [8.78, 4.63, 3.87], [10.79, 10.04, 12.62]], "Se": [[8.78, 12.79, 0.15], [5.25, 11.51, 14.17], [11.34, 10.79, 8.9], [0.2, 2.93, 8.63], [4.96, 8.67, 8.57], [12.55, 7.02, 4.77], [7.85, 9.4, 0.58], [10.19, 6.58, 14.15], [14.38, 3.53, 3.96], [1.7, 14.13, 4.94], [14.02, 5.27, 5.59], [12.58, 13.15, 13.69], [10.37, 5.13, 7.45], [0.61, 8.83, 12.37], [13.59, 12.34, 11.72], [6.74, 8.67, 4.87], [11.35, 2.44, 4.74], [11.41, 1.53, 0.06], [0.55, 12.71, 3.45], [9.91, 13.43, 11.13], [14.22, 1.45, 11.89], [12.35, 8.03, 6.86], [3.32, 10.88, 11.21], [10.56, 13.62, 6.19], [6.6, 12.72, 5.02], [7.38, 10.57, 11.27], [6.0, 6.33, 1.48], [8.5, 7.47, 9.46], [0.54, 1.44, 1.79], [4.86, 4.68, 0.24], [11.94, 4.32, 11.35], [5.09, 7.74, 12.53], [12.29, 6.6, 10.95], [3.57, 4.9, 7.95], [8.02, 12.04, 3.31], [4.28, 10.48, 7.23], [11.35, 10.46, 4.78], [3.45, 5.7, 5.53], [8.44, 1.13, 2.61], [5.27, 13.12, 10.03], [8.93, 8.16, 5.47], [2.76, 8.82, 0.59], [13.77, 6.46, 0.34], [6.63, 0.21, 8.84], [3.21, 9.87, 2.61], [4.49, 2.88, 7.15], [11.48, 9.17, 1.91], [1.72, 13.76, 9.15], [1.27, 5.1, 11.7], [13.39, 10.3, 1.18], [2.53, 6.33, 2.92], [7.12, 3.97, 9.97], [0.92, 9.11, 8.91], [4.01, 13.78, 2.01], [7.66, 2.67, 13.52], [8.14, 2.06, 6.63], [1.36, 6.81, 8.47]]}}, "density": {"method": "The volume that VASP's r²SCAN+rVV10 gave after the learned potential's quench.", "known_error": "It was about 4% under the measured density in 32 chalcogenide glasses and films.", "g_per_cm3": 3.81}, "thermal_conductivity": {"method": "Calculated by the harmonic theory of Allen and Feldman, in r²SCAN+rVV10 without spin, by our plane-wave PAW DFT code. That relaxed the cell's atoms again at its volume, to 0.003 eV/Å, and found its force constants by perturbation theory, at 300 eV and Γ. They were interpolated to 4×4×4 wavevectors, with the long-ranged forces of the Born charges. A mode's diffusivity sums its couplings to the others by the heat flux, and we gave that sum's delta function a Gaussian's standard deviation of 0.46 meV, which is four spacings of the lower half of the modes. The modes have Bose–Einstein statistics, and the structure is frozen at every temperature. Anharmonicity, the long free paths of sound waves, any electrons' heat and a film's interfaces are left out.", "known_error": "It usually reads low, and it failed its check on changes. For about 35 chalcogenide glasses and films at room temperature, it gave a median of about 0.75 of the measured value, and 0.6 to 1.15 for eight in ten. Most bulk selenides read about 0.7, as did Ge₂Sb₂Te₅, the best-measured film, while one laboratory's films and two Te-rich glasses mostly read high. It followed the changes among bulk Ge–Ga–Se glasses, but among like tellurides it did worse than assuming none. Other temperatures are unchecked, and many such glasses soften or crystallise below 600 K.", "at_300_k_w_per_m_k": 0.127, "along_x_y_and_z_at_300_k_w_per_m_k": [0.1, 0.153, 0.127], "by_temperature_w_per_m_k": {"100 K": 0.113, "150 K": 0.121, "200 K": 0.124, "250 K": 0.126, "300 K": 0.127, "400 K": 0.128, "500 K": 0.129, "600 K": 0.129}}, "dielectric_response": {"method": "Perturbation theory in r²SCAN+rVV10 by our DFT code, on one shifted k-point, with the ions' part from the harmonic modes at Γ. One soft mode can dominate that part in a cell.", "known_error": "These weren't checked against measurements, and defect levels in a quenched cell's gap can inflate them. In 99 chalcogenide cells the electronic constant was a median 6% above that of a method in VASP, and the static one 9%.", "electronic_dielectric_constant": 5.64, "static_dielectric_constant": 7.57, "mean_born_charges_e": {"Ge": 2.33, "S": -1.24, "Se": -0.69}}, "run_times": ["r²SCAN+rVV10 relaxation, perturbation theory with a field and Allen–Feldman sums in our DFT code (100 atoms): 996 s on 16 vCPUs (AMD EPYC)."]}